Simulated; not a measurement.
{"formula": "SrMoON2", "space_group": "P1", "property": "elastic stiffness", "method": {"name": "r²SCAN, from the stresses under strains of about 1% with the atoms relaxed, at 0 K", "program": "dft", "known_error": "In our tests of r²SCAN on semiconductors and insulators without moments, the bulk modulus was typically 6% from the measured one (167 crystals), and the shear modulus 4%, mostly too high (57)."}, "notes": ["The constants are the independent ones, in Voigt's notation, with x along a and y in the plane of a and b.", "The first three moduli are a polycrystal's, as Hill's means of Reuss's and Voigt's bounds, and they give the sound speeds and the Debye temperature. The hydrostatic bulk modulus is a single crystal's, in the limit of zero pressure. The minimum conductivity is Cahill's estimate of what vibrations alone would carry in the same solid fully disordered, at high temperature, and isn't the crystal's.", "An elastically stable crystal can still have unstable vibrations.", "The remaining notes are on the crystal's structure and ground state.", "The gap in r²SCAN is typically 20 to 30% too narrow, by our tests."], "values": {"bulk_modulus_GPa": 124, "shear_modulus_GPa": 67.3, "young_modulus_GPa": 171, "poisson_ratio": 0.27, "elastically_stable": true, "elastic_constants_GPa": {"C11": 276, "C12": 86.8, "C13": 68.6, "C22": 230, "C23": 60.3, "C33": 232, "C44": 58.1, "C55": 54.4, "C66": 82.7, "C14": -11.1, "C15": -0.8, "C16": 3.5, "C24": 50.0, "C25": 1.8, "C26": 5.0, "C34": 17.4, "C35": -3.8, "C36": 0.3, "C45": 2.7, "C46": -1.0, "C56": -15.8}, "density_g_per_cm3": 5.78, "hydrostatic_bulk_modulus_GPa": 118, "bulk_modulus_bounds_GPa": [118, 130], "shear_modulus_bounds_GPa": [60.7, 73.8], "universal_anisotropy_index": 1.2, "bulk_over_shear_modulus": 1.84, "young_moduli_along_x_y_z_GPa": [213, 151, 205], "linear_compressibilities_along_x_y_z_per_TPa": [1.48, 3.82, 3.18], "longitudinal_sound_speed_km_per_s": 6.08, "transverse_sound_speed_km_per_s": 3.41, "mean_sound_speed_km_per_s": 3.8, "debye_temperature_K": 480, "minimum_lattice_thermal_conductivity_W_per_m_K": 1.3}, "structure": {"cell": {"a": 5.609, "b": 5.685, "c": 9.839, "alpha": 75.33, "beta": 74, "gamma": 61.17}, "sites": [["Sr", "1a", 0, 0, 0], ["Sr", "1a", 0.228, 0.2841, 0.2435], ["Sr", "1a", 0.4872, 0.5437, 0.4799], ["Sr", "1a", 0.7428, 0.7708, 0.7432], ["Mo", "1a", 0.1072, 0.1617, 0.6083], ["Mo", "1a", 0.3952, 0.3865, 0.8533], ["Mo", "1a", 0.6302, 0.6259, 0.103], ["Mo", "1a", 0.8351, 0.9329, 0.367], ["O", "1a", 0.2409, 0.7508, 0.2723], ["O", "1a", 0.2714, 0.1744, 0.7846], ["O", "1a", 0.4901, 0.0067, 0.0406], ["O", "1a", 0.775, 0.7118, 0.2703], ["N", "1a", 0.0112, 0.4991, 0.5287], ["N", "1a", 0.2674, 0.6978, 0.7444], ["N", "1a", 0.468, 0.5324, 0.0038], ["N", "1a", 0.5165, 1.0069, 0.5044], ["N", "1a", 0.7382, 0.2445, 0.2459], ["N", "1a", 0.7605, 0.2203, 0.7693], ["N", "1a", 0.9718, 0.5125, 0.0023], ["N", "1a", 0.9976, 0.0334, 0.498]], "relaxed_in": "r²SCAN", "starting_structure": "a calculated one from the Open Quantum Materials Database"}, "ground_state": {"method": "r²SCAN", "program": "dft", "energy_above_hull_meV_per_atom": 0, "magnetic_order": "none"}, "run_times": {"this_property": ["r²SCAN relaxation in a fixed cell for the elastic constants, 13 runs (20 atoms, 75 k-points): from 26 s (4 steps) to 47 s (8 steps) on 16 vCPUs (AMD EPYC), summing to 9.1 min."]}}